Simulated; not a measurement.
{"film": "amorphous In–Ga–Zn oxide (In:Ga:Zn = 1:1:2)", "defect": "an added H₂ molecule", "series": "H₂ molecules in amorphous In–Ga–Zn oxide (In:Ga:Zn = 1:1:2), from site to site", "method": "Plane-wave PAW DFT in our DFT code, at the one k-point (¼, ¼, ¼) and at the film's own fixed lattice. r²SCAN found the structures, with the middle of a smooth cutoff at 330 eV in the searches and then at 540 eV. HSE06, DD-PBE0 and HISS are single points at those structures, at 510 eV. DD-PBE0 has 1/ε∞ = 0.28 of exact exchange, by the film's calculated ε∞, and HISS is a double range-separated hybrid. An even number of electrons was relaxed without spin, and then tested for a lower magnetic state in r²SCAN, but in the hybrids only at saddles with a narrow gap. \"HSE06, relaxed\" is no single point, but has each structure converged again in HSE06. At each charge DFT relaxed starting structures about the site, and for a full shell that stayed there a learned potential proposed more. The lowest form at the site was taken, which needn't be the lowest in the cell. Where hops were searched, it then settled, step by step, into any lower minimum that it reaches with its electrons kept, either over less than 0.2 eV or, if that minimum is no hop away, by a way no higher than its lowest hop. Values are for the settled form unless they say otherwise. Only intact H₂ was searched, and a split pair may lie lower. Its turning is treated as a harmonic vibration, which is crude in a wide void. A formation energy has the Fermi level at the conduction edge, counts O from ½O₂ and H from ½H₂ at rest, and has Kumagai and Oba's correction for a charge's images. A level (q/q′) is the Fermi level at which those charges tie. Levels are counted from the same method's conduction edge in the perfect cell, with its atoms at rest, so a negative one is in the gap and a positive one in the band. That edge is at Γ, from a 2×2×2 mesh. Electrons that spread over more than a quarter of the atoms are the band's, and give no value. Atoms' shares and charges, lengths and harmonic wavenumbers are r²SCAN's. A free energy adds the ideal gas and three modes for each atom that comes or goes, and no other change in the film's vibrations or edges. To see whether the glass itself had relaxed, each full shell's form was undone, with any missing O put back in the best of up to 25 holes. A form one hop away wasn't, and may include such a gain. It's the end of one of the lowest few hops, and others may end lower. In, Ga and Zn count as bonded to O within 2.65, 2.35 and 2.5 Å, and to H within 2.45, 2.2 and 2.25. A bond to O is broken or made if it passes that by 0.15 Å on both sides. Coordinates are in Å from the O, the vacant site, the H or the middle of two H.", "film's_making": "The film is modelled by 8 cubic, periodic and stoichiometric cells of 162 atoms, with no surface and no hydrogen of their own. A learned potential cooled each from a melt, at 30 K/ps from 1,900 to 700 K, at no pressure. Most compositions were cooled more slowly, but those like this one then tend to crystallise. r²SCAN relaxed the cells to zero pressure, though a cube keeps a shear stress of about 1 GPa, and aged them: it put a vacancy (neutral, and +2) or a proton at each O, or a hydride beside each metal atom, relaxed, undid that and relaxed again, and kept any form that was over 0.04 eV lower with no O–O or metal–metal bond. A wider search can still find lower ones. A sputtered or ALD film isn't made so, and its structure may differ.", "known_errors": "At 34 sites r²SCAN's search was repeated with twice the effort and another seed. Of their 60 forms, 49 kept their energy within 0.05 eV. Seven came out lower, by up to 0.4 eV (about 30% of r²SCAN's gap), and four higher, by up to 0.75. Forms in five compositions were relaxed again in cells eight times as large, in r²SCAN at the lower cutoff and with no new search. Some bare vacancies then gave their electrons to the band, and fell by 0.4 to 1.5 eV (30% of r²SCAN's gap or more), so the small cell can hold forms that a film wouldn't. They were all three neutral ones whose filled level lay within 0.3 eV of the conduction edge, three of 13 from there to 0.7, and seven of nine at +1 within 0.6, but none of 13 deeper forms. With electrons kept at the defect, 39 levels moved by 0.05 eV (root mean square; 4% of that gap), and 81 formation energies by 0.06, but 20 others, in which more than five atoms move over 0.5 Å, by 0.18 (15%). At the same structures, 16 r²SCAN levels differed in VASP by 0.04 eV, and 40 formation energies by 0.07 (root mean squares; 3 and 5% of the gap). From each method's conduction edge, 29 levels lay on average 0.57 eV higher in r²SCAN than in the RPA with G₀W₀'s edge, and 0.40 higher in HSE06 (19 and 14% of G₀W₀'s gap). DD-PBE0's and HISS's differed from the RPA's by 2 and 5% of it (root mean squares), though their gaps are 17% wider.", "lab_check": "We found no measured energy of H₂ in such a film, so that is unchecked. In crystalline ZnO, r²SCAN's harmonic H–H stretch was 1.4% under the one that measured lines imply.", "cell": {"atoms": "In18 Ga18 Zn36 O90", "side_Å": 12.81, "film's_density_g/cm³": 5.67}, "site": "cell 1, site 152, an O that was chosen beside its cell's widest void", "cell's_gap_eV": {"r²SCAN": 1.35, "HSE06": 2.51, "DD-PBE0": 3.5, "HISS": 3.42, "HSE06, relaxed": 2.56}, "charges": [{"charge": "0", "starting_structures": "33, of which 10 went to another place or bonding", "hydrogen_is": "H₂", "hydrogen": [{"nearest_O_Å": 2.561, "other_H_Å": 0.749, "Bader_charge_e": 0.02}, {"nearest_O_Å": 2.483, "other_H_Å": 0.749, "Bader_charge_e": -0.04}], "from_the_chosen_site_Å": 2.75, "film's_change": {"furthest_move": "Zn by 0.06 Å"}, "atoms_within_3.5_Å_xyz": "H 0.25 -0.28 -0.04; H -0.25 0.28 0.04; Zn 1.85 1.77 0.82; In -1.83 -1.59 1.24; O 1.11 2.39 -0.89; O -0.67 -2.72 -0.02; O 0.78 -1.74 -2.08; O -2.15 1.67 -0.75; O -2.09 0.35 1.87; O 2.59 0.09 1.23; O 0.12 -1.05 2.82; Zn 1.26 1.33 -2.42; Ga -2.08 0.53 -2.17; O -2.27 -1.19 -1.71; O -0.44 0.65 -3.05; Zn -0.59 0.85 3.01; Zn -0.76 3.05 -0.92; Ga -1.00 -2.53 -1.93; O 0.91 2.03 2.58", "H's_wavenumbers_cm⁻¹": [4287, 598, 458, 429, 357, 245], "formation_energy_eV": {"r²SCAN": 0.05, "HSE06": 0.17, "DD-PBE0": 0.15, "HISS": 0.11, "HSE06, relaxed": 0.16}, "to_add_for_a_free_energy_eV": {"for its H, against 0.05 bar of H₂": {"100 °C": 0.59, "250 °C": 0.8, "400 °C": 1.0}}}], "note_on_the_runs": "A run of rough relaxations has up to four, with the time of all and the steps of the longest.", "run_times": ["rough r²SCAN relaxations of a search, in our DFT code, 10 runs (162 to 164 atoms): 64 to 520 s each on 8 vCPUs (AMD EPYC).", "relaxations with a learned potential, and not DFT (164 atoms): 6 s on one shared H100.", "r²SCAN relaxation and single point, in our DFT code (164 atoms): 200 s on 8 vCPUs (AMD EPYC).", "single points in HSE06, DD-PBE0, HISS, with the search for lower states, in our DFT code, 2 runs (162 to 164 atoms): 40 to 75 s each on one H200.", "HSE06 relaxation and single point, in our DFT code, 2 runs (162 to 164 atoms): 21 to 22 s each on one H200.", "r²SCAN force constants by finite differences, in our DFT code (164 atoms): 457 s on 8 vCPUs (AMD EPYC).", "the molecule H₂ in each method, in our DFT code (2 atoms): 43 s on one H200.", "rough r²SCAN relaxations of a search, in our DFT code (162 atoms): 8 s on one H200.", "r²SCAN relaxation and single point, in our DFT code (162 atoms): 14 s on one H200.", "single points in r²SCAN, HSE06, DD-PBE0, HISS, with the search for lower states, in our DFT code (162 atoms): 114 s on one H200.", "single points in HSE06, with the search for lower states, in our DFT code (162 atoms): 39 s on one H200."]}